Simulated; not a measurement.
{"material": "amorphous Si₄O₅N₂", "defect": "F in place of N", "method": "These results are calculated by density functional theory, in the hybrid HSE06 unless a key names another functional. The film is modelled by 6 periodic cells, with no surface, which were chosen from 32 for a low energy, a wide gap and few dangling bonds. First learned NEP potentials quenched them from the melt at about 4 K/ps and a chosen density, with springs against gas molecules, and the learned PET-MAD-S 1.6 annealed those. r²SCAN then aged each by keeping whichever of over 100 local disturbances lowered it, and r²SCAN+rVV10 relaxed it to zero stress. Plain r²SCAN then relaxed its atoms once more. Each site is a random N atom of a cell. The film only relaxes about the defect, and isn't melted or annealed with it, so an impurity that was there during growth may be bonded otherwise. Our plane-wave PAW DFT code relaxed each charge at fixed volume and spin, first in r²SCAN (500 eV) from distorted starts and from the neighbouring charges' structures, and then in HSE06 (450 eV) from the best of those, at the k-point (¼, ¼, ¼), with Γ too for the band edges. Spin–orbit coupling and zero-point motion are left out. Charged cells have Kumagai and Oba's correction, and vertical levels that of Gake et al., both in our own code, with the film's dielectric constants from perturbation theory in r²SCAN, at Γ in one to three of its cells. A carrier that is trapped away from the defect gets a point charge of its own, even in a neutral cell. Where such a neutral has one pair and no spin, the defect's point charge is shifted by the dipole of the ions' moves. With a distant carrier the correction is rough, and can be off by more than the error stated below.", "known_error": "In our tests, mostly on vacancies, H and main-group guests in oxides and nitrides, a site's thermodynamic level in HSE06 moved by 0.05 eV in VASP at the same structures (root mean square), by 0.2 in a cell four times as large, and by 0.2 with 60% more starts, which moved a mean of six sites by 0.1. Most hardly moved, and a few by 1 eV or more. Those starts moved HSE06's vertical levels by 0.4 eV, and formation energies in both HSE06 and r²SCAN by 0.2, apart from two sites in Si₃N₄. Where we compared them, HSE06's gaps of such cells lay from about 1.5 eV under measured ones (SiO₂ and AlN) to about 1 over (Nb₂O₅), so whether a level near an edge is in a real film's gap isn't settled.", "check_against_measurements": "We found no measured level of an identified defect in an amorphous nitride. In HSE06, eleven vertical levels in amorphous oxides were 0.9 eV from measured absorption, photoemission and detrapping energies (root mean square), which misses our bar of 0.6, though an absorption also has the attraction that these leave out. The error in a change was 1.2 eV, against 2.1 for predicting none. HSE06's thermodynamic levels in two silicate glasses failed against redox potentials in melts: under 80% of pairs were in order, and changes were worse than predicting none. A melt compensates each charge and these cells don't, and the errors follow the defect's charge, by about 1 eV for each unit.", "warnings": ["Some of these results are doubtful; see the notes after them."], "definitions": "A level is the Fermi level at which two relaxed charges are equal in energy, whatever barrier lies between them. A vertical level keeps the atoms of its first charge, and has no attraction between electron and hole. Each method's edges are its own highest filled and lowest empty levels of the same cell with nothing added. They can be tail states, and they and the film's own traps can lie on the miscoordinated atoms that a fast quench leaves. U is the level at which a charge gains an electron less that at which it loses one. It is given only at sites where every carrier is on or beside the defect, so its mean needn't be the difference of the mean levels. A carrier counts as spread if under about half of it lies in a sphere of 15 atoms' volume. So small a cell can't hold a shallow, hydrogen-like state. A state with no unpaired electron is spin-restricted. Some vertical levels' final states were also tried with two unpaired electrons, of parallel or opposed spins, and the lowest that is on or beside the defect counts. Each method has its own state of each charge, which is the lowest that it found before any correction, except that one with a spread carrier has to be 0.7 eV lower to count, and one with a carrier trapped elsewhere 0.5 eV. Charges that weren't tried can be lower, as the film itself can trap further carriers. A bond is any contact within 0.45 Å of the covalent radii's sum that no third atom bridges at over 80°. But two cations, or two anions, that have two N or O neighbours in common count as bonded only if they share a filled orbital near the gap. Formation energies have the Fermi level at the method's own valence edge, and exchange atoms with F₂ molecules and N₂ molecules. They leave out what the glass itself gained, where undoing the defect shows a gain. An atom's spin or share is that in its Voronoi cell. Where a state lists contacts between the film's cations, two that have an N or O neighbour in common appear only if they share a filled orbital near the gap. A real bond can be missing from that list.", "charges_tried": ["+2", "+1", "0", "−1"], "site": "2 of 6", "place_angstrom": [8.21, -0.28, 4.99], "bonds_of_the_N_that_was_there_in_r2scan": "Si at 1.71, Si at 1.72, Si at 1.73 Å", "the_host_cells_atoms_by_number_of_bonds_in_r2scan": {"N": {"3": 20}, "O": {"2": 50}, "Si": {"4": 40}}, "structure_before_relaxing_made_from_the_r2scan_host": {"lattice_angstrom": [[11.634, -0.256, 0.171], [-0.246, 10.845, -0.217], [0.17, -0.221, 11.274]], "positions_angstrom": {"N1": [8.32, 10.47, 7.7], "N2": [6.98, 2.44, 10.48], "N3": [9.08, 9.71, 2.35], "N4": [3.96, 1.21, 9.97], "N5": [8.33, 8.08, 0.65], "N6": [2.62, 1.89, 1.25], "N7": [1.81, 10.09, 5.14], "N8": [1.41, 1.36, 3.61], "N9": [5.89, -0.08, 9.21], "N10": [10.74, 10.32, 4.77], "N11": [5.42, 3.19, 5.36], "N12": [10.48, 3.26, 8.0], "N13": [1.07, 9.55, 2.85], "N14": [11.22, 9.08, 0.45], "N15": [10.86, 7.43, 2.22], "N16": [5.6, 4.95, 9.58], "N17": [10.18, 1.37, 3.58], "N18": [5.34, 3.08, 8.09], "N19": [-0.11, 7.8, 4.72], "O20": [5.24, 10.31, 4.9], "O21": [11.15, 0.43, 7.83], "O22": [4.52, 2.61, 2.85], "O23": [7.87, 3.74, 8.15], "O24": [1.38, 0.36, 10.49], "O25": [5.9, 7.86, 4.61], "O26": [11.75, 2.07, 5.91], "O27": [9.12, 4.36, 5.88], "O28": [1.71, 5.86, 5.17], "O29": [5.25, 1.02, 0.85], "O30": [6.88, 5.55, 5.53], "O31": [10.81, 0.75, 0.96], "O32": [8.95, 2.41, 1.3], "O33": [11.31, 6.09, 7.1], "O34": [4.63, 5.37, 6.89], "O35": [10.32, 8.5, 7.99], "O36": [0.43, 4.8, 9.52], "O37": [9.09, 1.88, 6.39], "O38": [10.16, 10.27, 9.82], "O39": [7.41, 8.49, 9.22], "O40": [11.44, 5.17, 3.67], "O41": [3.54, 6.33, 0.11], "O42": [1.93, 2.99, 10.53], "O43": [6.6, 1.35, 3.65], "O44": [4.68, 5.6, 4.21], "O45": [3.8, 8.44, 5.98], "O46": [1.3, 2.67, 8.06], "O47": [5.39, 4.92, 1.01], "O48": [9.62, 3.59, 10.44], "O49": [6.78, 3.88, 3.09], "O50": [9.83, 5.87, 9.06], "O51": [6.67, 6.44, 2.63], "O52": [2.02, 3.88, 3.31], "O53": [6.73, 1.18, 6.71], "O54": [2.93, 9.96, 7.92], "O55": [6.09, 7.11, 11.06], "O56": [4.26, 7.54, 2.4], "O57": [2.06, 6.27, 2.49], "O58": [3.76, 0.11, 2.95], "O59": [8.78, 6.82, 6.79], "O60": [7.9, 4.72, 0.89], "O61": [6.95, 9.66, 11.48], "O62": [6.14, 9.01, 7.02], "O63": [4.24, 1.04, 7.07], "O64": [9.13, 6.36, 4.19], "O65": [6.45, 9.67, 2.68], "O66": [0.09, 3.08, 1.82], "O67": [2.95, 4.62, 8.71], "O68": [2.01, 8.18, 0.84], "O69": [1.51, 8.06, 6.86], "Si70": [2.51, 9.27, 6.49], "Si71": [5.29, 8.89, 5.67], "Si72": [1.54, 2.6, 2.43], "Si73": [11.56, 1.11, 4.63], "Si74": [6.72, -0.16, 4.16], "Si75": [0.34, 9.4, 4.43], "Si76": [10.49, 4.37, 9.31], "Si77": [3.0, 7.06, 1.46], "Si78": [7.26, 8.17, 10.78], "Si79": [9.61, -0.23, 3.99], "Si80": [10.37, 1.9, 1.97], "Si81": [0.77, 6.97, 5.93], "Si82": [4.51, 4.57, 8.3], "Si83": [0.61, 8.67, 1.5], "Si84": [8.27, 3.31, 0.14], "Si85": [5.83, 2.75, 3.75], "Si86": [5.39, 4.93, 5.53], "Si87": [6.72, 4.99, 1.93], "Si88": [8.46, 5.8, 5.57], "Si89": [2.5, 1.51, 10.84], "Si90": [2.34, -0.09, 3.72], "Si91": [1.65, 3.8, 9.18], "Si92": [5.25, 5.72, 11.05], "Si93": [8.2, 0.55, 6.51], "Si94": [1.43, 5.33, 3.64], "Si95": [11.58, -0.48, 11.16], "Si96": [4.25, 0.28, 8.54], "Si97": [6.59, 3.53, 9.15], "Si98": [11.54, 2.0, 7.51], "Si99": [5.68, 1.1, 10.53], "Si100": [7.59, 9.44, 1.58], "Si101": [9.94, 10.1, 8.23], "Si102": [10.06, 6.89, 7.78], "Si103": [6.86, 9.72, 8.29], "Si104": [9.06, 3.33, 7.1], "Si105": [5.33, 6.9, 3.45], "Si106": [5.42, 2.12, 6.72], "Si107": [4.08, 1.36, 1.93], "Si108": [10.67, 6.61, 3.7], "Si109": [9.84, 8.48, 1.32], "F110": [8.21, -0.28, 4.99]}}, "gap_in_hse06_ev": 5.33, "gap_in_r2scan_ev": 4.35, "levels": [{"charges": "+2/+1", "above_valence_edge_in_hse06_ev": null, "below_conduction_edge_in_hse06_ev": null, "notes_on_hse06": ["Here there is no value, as our model of point charges can't reliably place the carriers of charge +1."]}, {"charges": "+1/0", "above_valence_edge_in_hse06_ev": null, "below_conduction_edge_in_hse06_ev": null, "notes_on_hse06": ["Here there is no value, as our model of point charges can't reliably place the carriers of charge +1."]}, {"charges": "0/−1", "above_valence_edge_in_hse06_ev": 4.84, "below_conduction_edge_in_hse06_ev": 0.49, "above_valence_edge_in_r2scan_ev": 4.04, "notes_on_hse06": ["Here a carrier lies mainly on the film's atoms beyond the defect's first neighbours at charge −1, in a trap that the film has anyway or that the defect made."]}, {"charges": "+2/0", "above_valence_edge_in_hse06_ev": 1.81, "below_conduction_edge_in_hse06_ev": 3.51, "above_valence_edge_in_r2scan_ev": 1.19}], "states_in_hse06": [{"charge": "+2", "unpaired_electrons": 0, "lowest_of_the_charges_tried_at_fermi_levels": "unknown, as one charge has no reliable energy", "formation_energy_in_hse06_ev": -3.48, "formation_energy_in_r2scan_ev": -2.15, "correction_included_in_hse06_ev": 1.25, "bonds_of_the_added_F": "Si at 1.75, Si at 1.81 Å", "unpaired_electrons_tried_in_either_method": [0], "starts": {"HSE06": 1, "r²SCAN": 9}, "largest_force_ev_per_angstrom": 0.009, "relaxed_positions_of_atoms_that_moved_over_0.15_angstrom": {"N3": [8.93, 9.7, 2.44], "O20": [5.01, 10.22, 4.89], "O43": [6.37, 1.24, 3.65], "O45": [3.83, 8.33, 6.12], "O58": [4.0, 0.18, 3.0], "O65": [6.23, 9.62, 2.63], "Si74": [5.61, -0.16, 3.64], "Si79": [9.74, -0.21, 3.9], "Si93": [8.19, 0.65, 6.64], "Si107": [4.12, 1.54, 1.83], "F110": [8.41, -0.19, 5.13]}}, {"charge": "+1", "unpaired_electrons": 1, "carriers": "some trapped elsewhere in the film", "lowest_of_the_charges_tried_at_fermi_levels": "unknown, as one charge has no reliable energy", "bonds_of_the_added_F": "Si at 1.73, Si at 1.82 Å", "atoms_with_most_spin": [{"atom": "Si90", "spin": 0.6, "from_the_added_atom_angstrom": 5.7, "bonds": "N at 1.75, N at 1.75, N at 1.80 Å"}, {"atom": "O58", "spin": 0.11, "from_the_added_atom_angstrom": 4.7, "bonds": "Si at 1.63, Si at 1.65 Å"}], "other_minima": [{"uncorrected_energy_over_this_in_hse06_ev": 0.51, "unpaired_electrons": 1, "carriers": "on or beside the defect"}, {"uncorrected_energy_over_this_in_hse06_ev": 0.6, "unpaired_electrons": 1}, {"uncorrected_energy_over_this_in_hse06_ev": 1.42, "unpaired_electrons": 1}], "unpaired_electrons_tried_in_either_method": [1], "starts": {"HSE06": 4, "r²SCAN": 18}, "largest_force_ev_per_angstrom": 0.027, "relaxed_positions_of_atoms_that_moved_over_0.15_angstrom": {"N2": [7.08, 2.53, 10.35], "N7": [1.6, 10.09, 5.43], "N13": [1.13, 9.55, 3.03], "N14": [11.26, 9.15, 0.57], "O20": [5.06, 10.25, 4.78], "O23": [7.89, 3.87, 8.05], "O29": [5.43, 1.39, 0.72], "O43": [6.54, 1.21, 3.63], "O58": [4.44, -0.02, 2.55], "O65": [6.46, 9.49, 2.76], "O69": [1.52, 7.93, 6.97], "Si70": [2.44, 9.22, 6.64], "Si74": [5.73, -0.2, 3.51], "Si83": [0.66, 8.74, 1.63], "Si90": [2.33, -0.07, 4.05], "Si93": [8.18, 0.63, 6.64], "Si99": [5.73, 1.26, 10.39], "Si107": [4.23, 1.43, 1.8], "F110": [8.35, -0.19, 5.12]}}, {"charge": "0", "unpaired_electrons": 0, "carriers": "on or beside the defect", "lowest_of_the_charges_tried_at_fermi_levels": "unknown, as one charge has no reliable energy", "formation_energy_in_hse06_ev": 0.14, "formation_energy_in_r2scan_ev": 0.22, "bonds_of_the_added_F": "Si at 1.59 Å", "shortest_new_or_shortened_unbridged_contacts_between_the_films_cations": ["Si74–Si79 at 2.34 Å"], "unpaired_electrons_tried_in_either_method": [0, 2], "starts": {"HSE06": 1, "r²SCAN": 27}, "largest_force_ev_per_angstrom": 0.031, "relaxed_positions_of_atoms_that_moved_over_0.15_angstrom": {"N1": [8.24, 10.57, 8.21], "N3": [9.17, 9.74, 2.05], "N5": [8.38, 7.97, 0.53], "N7": [1.63, 10.21, 5.13], "N9": [5.79, -0.18, 9.29], "N10": [10.59, 10.33, 4.56], "N14": [11.32, 8.97, 0.37], "N17": [10.14, 1.48, 3.48], "O20": [5.85, 10.44, 4.83], "O24": [1.54, 0.27, 10.52], "O31": [11.13, 0.72, 1.09], "O32": [9.06, 2.27, 1.09], "O33": [11.4, 6.23, 7.17], "O38": [10.28, 10.35, 9.97], "O39": [7.27, 8.24, 9.13], "O43": [6.85, 1.45, 3.57], "O45": [3.89, 8.97, 5.74], "O53": [6.74, 1.19, 6.95], "O61": [7.0, 9.55, 11.29], "O65": [6.53, 9.69, 2.5], "O69": [1.71, 8.07, 6.72], "Si70": [2.51, 9.44, 6.39], "Si71": [5.46, 9.08, 5.59], "Si74": [7.18, -0.09, 3.89], "Si78": [7.25, 8.0, 10.72], "Si79": [9.5, -0.15, 3.69], "Si93": [8.2, 0.59, 7.0], "Si95": [11.74, -0.52, 11.24], "Si100": [7.66, 9.4, 1.38], "Si101": [9.9, 10.13, 8.44], "Si103": [6.77, 9.63, 8.43], "Si109": [9.9, 8.4, 1.18], "F110": [8.5, -0.6, 6.0]}}, {"charge": "−1", "unpaired_electrons": 1, "carriers": "some trapped elsewhere in the film", "lowest_of_the_charges_tried_at_fermi_levels": "unknown, as one charge has no reliable energy", "formation_energy_in_hse06_ev": 4.98, "formation_energy_in_r2scan_ev": 4.27, "correction_included_in_hse06_ev": 0.33, "bonds_of_the_added_F": "Si at 1.59 Å", "shortest_new_or_shortened_unbridged_contacts_between_the_films_cations": ["Si74–Si79 at 2.33 Å"], "atoms_with_most_spin": [{"atom": "Si97", "spin": 0.36, "from_the_added_atom_angstrom": 5.7, "bonds": "O at 1.71, N at 1.78, N at 1.80, N at 1.84 Å"}, {"atom": "Si84", "spin": 0.16, "from_the_added_atom_angstrom": 6.5, "bonds": "O at 1.64, O at 1.66, O at 1.68, N at 1.86 Å"}, {"atom": "N2", "spin": 0.11, "from_the_added_atom_angstrom": 5.6, "bonds": "Si at 1.80, Si at 1.81, Si at 1.86 Å"}], "other_minima": [{"uncorrected_energy_over_this_in_hse06_ev": 0.61, "unpaired_electrons": 1, "carriers": "on or beside the defect"}], "unpaired_electrons_tried_in_either_method": [1], "starts": {"HSE06": 3, "r²SCAN": 14}, "largest_force_ev_per_angstrom": 0.041, "relaxed_positions_of_atoms_that_moved_over_0.15_angstrom": {"N1": [8.22, 10.53, 8.19], "N2": [6.92, 2.28, 10.51], "N3": [9.15, 9.74, 2.05], "N5": [8.36, 7.98, 0.52], "N7": [1.59, 10.23, 5.13], "N8": [1.28, 1.41, 3.54], "N9": [5.75, -0.23, 9.28], "N10": [10.55, 10.34, 4.54], "N17": [10.1, 1.49, 3.46], "O20": [5.83, 10.42, 4.81], "O21": [11.0, 0.39, 7.84], "O24": [1.51, 0.28, 10.53], "O29": [5.15, 0.89, 0.88], "O31": [11.07, 0.75, 1.06], "O32": [9.0, 2.34, 1.08], "O33": [11.4, 6.22, 7.16], "O38": [10.26, 10.32, 9.96], "O39": [7.24, 8.22, 9.13], "O41": [3.5, 6.23, 0.22], "O43": [6.82, 1.45, 3.57], "O45": [3.87, 9.0, 5.72], "O53": [6.75, 1.15, 6.92], "O54": [2.81, 10.06, 7.88], "O60": [7.99, 4.66, 1.0], "O61": [7.0, 9.57, 11.27], "O65": [6.51, 9.68, 2.48], "O69": [1.69, 8.08, 6.71], "Si70": [2.48, 9.46, 6.38], "Si71": [5.44, 9.08, 5.58], "Si73": [11.42, 1.12, 4.53], "Si74": [7.15, -0.09, 3.87], "Si75": [0.19, 9.46, 4.36], "Si78": [7.23, 8.0, 10.72], "Si79": [9.47, -0.13, 3.67], "Si80": [10.38, 1.98, 1.84], "Si84": [8.21, 3.36, 0.0], "Si93": [8.21, 0.56, 6.98], "Si95": [11.71, -0.51, 11.24], "Si97": [6.7, 3.61, 9.31], "Si100": [7.64, 9.41, 1.37], "Si101": [9.88, 10.1, 8.43], "Si103": [6.75, 9.61, 8.42], "Si109": [9.88, 8.41, 1.18], "F110": [8.48, -0.65, 5.98]}}], "notes_on_the_results": {"warnings": ["HSE06 often shares a hole between two O in silica, as at five of our six sites of Al there, where spin resonance finds it on one.", "In Si₃N₄, in both HSE06 and r²SCAN, a longer search lowered a few sites of defects in place of N by 2 eV or more, as the network rebonded about them, so these formation energies are the least settled."]}}